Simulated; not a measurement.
{"formula": "Ca2V2O7", "space_group": "C2/m", "property": "band gap under pressure", "method": {"name": "r²SCAN, from cells of slightly less and more volume with the shape and atoms relaxed, at 0 K", "program": "dft", "known_error": "In our tests of r²SCAN on nine mostly stiff crystals without moments, the gap's dE/d ln V was on average 1.0 eV from the measured one and its dE/dP 7 meV per GPa, though a soft crystal's error per GPa can be many times that."}, "notes": ["The remaining notes are on the crystal's structure and ground state.", "In our tests on thirteen oxides of pentavalent V, the gap in r²SCAN was from 13% narrower than the measured one to 30% wider, and more often wider."], "caution": "Some of these results are doubtful; see the notes after them.", "values": {"gap_slope_with_pressure_meV_per_GPa": 9.7, "gap_slope_with_log_volume_eV": -0.74, "least_direct_gap_slope_with_log_volume_eV": -0.64, "hydrostatic_bulk_modulus_GPa": 76.8}, "structure": {"cell": {"a": 7.221, "b": 9.262, "c": 4.951, "beta": 102.31}, "sites": [["Ca", "4g", 0, 0.3054, 0], ["V", "4i", 0.225, 0, 0.4105], ["O", "2c", 0, 0, 0.5], ["O", "4i", 0.3864, 0, 0.7123], ["O", "8j", 0.2408, 0.1503, 0.2227]], "relaxed_in": "r²SCAN", "starting_structure": "a calculated one from the Alexandria database"}, "ground_state": {"method": "r²SCAN", "program": "dft", "energy_above_hull_meV_per_atom": 0, "band_gap_eV": 3.61, "magnetic_order": "none"}, "notes_on_the_results": {"notes": ["With 2% less and more volume (steps of 0.02 in ln V), and the shape and atoms relaxed, the pressure changes by +1.57 and −1.50 GPa, which is a bulk modulus of 76.8 GPa. Each 1% of volume changes a by 0.20%, b by 0.57% and c by 0.29%, and the angles too.", "The r²SCAN gap changes by +15 meV when squeezed and by −15 meV when stretched, so dE/d ln V is −0.74 eV and dE/dP is 9.7 meV per GPa.", "The least direct gap changes by +13 meV when squeezed and by −13 meV when stretched, so its dE/d ln V is −0.64 eV and its dE/dP is 8.3 meV per GPa.", "A slope of under 1 eV in the volume is within the method's error, so even its sign is unsure."]}, "run_times": {"this_property": ["r²SCAN relaxation in a fixed cell, 9 runs (11 atoms, 256 k-points): from 8 s (4 steps) to 17 s (5 steps) on 16 vCPUs (AMD EPYC), summing to 1.7 min.", "r²SCAN single point with band energies, 3 runs (11 atoms, 60 k-points, bands at 66 k-points): 7 s each on 4 vCPUs (AMD EPYC), summing to 21 s.", "Together these used 29 vCPU-minutes."]}}